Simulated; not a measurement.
{"formula": "C14H22N2Sn", "space_group": "Cmcm", "property": "orbital make-up of the electronic states", "method": {"name": "r²SCAN+rVV10, with Löwdin's projections of the states", "program": "our DFT code", "known_error": "In our tests on 61 crystals, our DFT code and VASP agreed within 0.05 eV on a centre and 1 point on a share nine times in ten, but another choice of orbitals often changes a share by 10 to 60% of itself, and typically moves a centre by 0.1 eV, or by 0.3 for an early metal's d and 0.7 for a metal's p."}, "notes": ["Our DFT code projects the states on free atoms' orbitals, made orthogonal by Löwdin's method, and our own script averages over energy, so counts and shares are approximate.", "A shell's centre is the mean energy of the middle 80% of its filled states, over all its element's atoms, and its marks are the means around their 10% and 90% points. Its count includes its share of the bonds, so a formally empty shell has one too.", "What a shell has below the lowest energy that is counted, as in the 2s bands of N, O and F, is left out, so its count can be short.", "Energies are from the valence-band top, and states are counted down to −12 eV, or −17 for Sn 5s. A shell may have gaps between its marks, so its centre is a mean and needn't be a level. Weight in a distant band can pull a mark far out, and the centre too.", "The shares of the highest filled and the lowest empty state are means over any states that are degenerate with them. Those within 0.3 eV can differ, since a flatter band nearby can outweigh that state.", "The rest of the states lies in shells that aren't named, such as most elements' outer s, or in no orbital, as between the atoms.", "These states are calculated without spin–orbit coupling, which would split Sn 5p."], "caution": "The crystal's structure or ground state is in some doubt; see the notes after the results.", "values": {"filled_shells": {"N 2p": {"electrons_per_atom": 3.7, "centre_eV": -4.93, "lower_mark_eV": -9.9, "upper_mark_eV": -1.1}, "H 1s": {"electrons_per_atom": 0.6, "centre_eV": -6.3, "lower_mark_eV": -9.2, "upper_mark_eV": -4.5}, "Sn 5s": {"electrons_per_atom": 1.7, "centre_eV": -5.1, "lower_mark_eV": -9.3, "upper_mark_eV": -1.9}, "Sn 5p": {"electrons_per_atom": 1.5, "centre_eV": -2.49, "lower_mark_eV": -6.4, "upper_mark_eV": -0.6}, "C 2p": {"electrons_per_atom": 2.9, "centre_eV": -6.04, "lower_mark_eV": -9.2, "upper_mark_eV": -3.0}}, "shares_within_0.3_eV_of_the_valence_band_top_percent": {"C 2p": 54, "N 2p": 35, "Sn 5p": 8, "the rest": 2}, "shares_within_0.3_eV_of_the_conduction_band_bottom_percent": {"Sn 5p": 67, "C 2p": 20, "N 2p": 8, "H 1s": 1, "the rest": 4}, "shares_of_the_highest_filled_state_percent": {"C 2p": 55, "N 2p": 38, "Sn 5p": 5, "the rest": 2}, "shares_of_the_lowest_empty_state_percent": {"Sn 5p": 68, "C 2p": 19, "N 2p": 9, "H 1s": 1, "the rest": 4}}, "structure": {"cell": {"a": 6.793, "b": 10.517, "c": 19.386}, "sites": [["N", "8f", 0, 0.1608, 0.1815], ["H", "8f", 0, 0.0782, 0.6228], ["H", "8f", 0, 0.2793, 0.6865], ["H", "8f", 0, 0.3406, 0.0368], ["H", "16h", 0.1306, 0.3672, 0.1143], ["H", "16h", 0.1809, 0.1443, 0.0164], ["H", "16h", 0.2051, 0.0243, 0.0791], ["H", "16h", 0.1837, 0.3266, 0.5928], ["Sn", "4c", 0, 0.3154, 0.25], ["C", "8f", 0, 0.0432, 0.2126], ["C", "8f", 0, 0.0748, 0.6785], ["C", "8f", 0, 0.1792, 0.106], ["C", "8f", 0, 0.1898, 0.7142], ["C", "8f", 0, 0.3223, 0.0922], ["C", "16h", 0.1864, 0.1259, 0.0718]], "relaxed_in": "r²SCAN+rVV10", "starting_structure": "a measured one from the Crystallography Open Database"}, "ground_state": {"method": "r²SCAN+rVV10", "program": "our DFT code", "energy_above_hull_meV_per_atom": 113, "magnetic_order": "none"}, "notes_on_the_results": {"notes": ["The remaining notes are on the crystal's structure and ground state.", "In our tests on crystals of molecules, so narrow a gap in r²SCAN+rVV10 was typically 25 to 40% narrower than HSE06's, which may itself be too narrow."]}, "run_times": {"this_property": ["Our DFT code, r²SCAN+rVV10 single point with density of states (78 atoms, 75 k-points, 300-point k-mesh for the density of states): 93 s on 16 vCPUs (AMD EPYC)."]}}